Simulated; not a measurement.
{"formula": "TaVGeC", "space_group": "P-6m2", "property": "Bader charges", "method": {"name": "r²SCAN, with Bader's analysis of the density", "program": "our DFT code", "known_error": "In our tests on over 100 crystals, our DFT code's and VASP's mean charges of an element differed by 0.01 e in the median, and by about 0.3 e at most, in perchlorates, where our DFT code's match a calculation with all the electrons."}, "notes": ["Sites are numbered by element in the order of the structure's list, and are given only where an element's atoms differ by 0.05 e or more.", "A Bader charge is not an oxidation state: in a salt it's usually smaller, and in an alloy it also counts how the atoms share the space.", "Our own script averages the atoms' charges, and gives any maximum of the density on a bond between two like atoms of a non-metal or metalloid to those atoms.", "Electrons between the atoms, as in an electride, count as an atom's unless the density has a maximum there.", "The values leave out spin–orbit coupling."], "values": {"mean_charges_e": {"Ta": 1.47, "V": 1.28, "Ge": -0.86, "C": -1.89}, "charges_of_unlike_sites_e": {"Ge1": -0.79, "Ge2": -0.92}, "mean_basin_volumes_Å3": {"Ta": 12.8, "V": 9.1, "Ge": 18.9, "C": 11.2}}, "structure": {"cell": {"a": 3.137, "c": 12.2}, "sites": [["Ta", "2g", 0, 0, 0.3338], ["V", "2h", "1/3", "2/3", 0.1528], ["Ge", "1a", 0, 0, 0], ["Ge", "1d", "1/3", "2/3", 0.5], ["C", "2i", "2/3", "1/3", 0.235]], "relaxed_in": "r²SCAN", "starting_structure": "a calculated one from the Open Quantum Materials Database"}, "ground_state": {"method": "r²SCAN", "program": "our DFT code", "energy_above_hull_meV_per_atom": 30, "magnetic_order": "none"}, "run_times": {"this_property": ["Our DFT code, r²SCAN single point with Bader charges (8 atoms, 1,024 k-points): 37 s on 4 vCPUs (Intel Xeon)."]}}